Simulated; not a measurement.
{"formula": "HgNiF2", "space_group": "Fdd2", "property": "relaxed structure and formation energy", "method": {"name": "r²SCAN+U (U = 2.4 eV on Ni)", "program": "our DFT code", "known_error": "On oxides and halides with a U in our tests, it missed measured formation enthalpies by 0.03 eV per atom and volumes by 1% on average. Its competing phases and elements may have used any of our builds. Put on one zero, their energies agreed within 0.13 meV per atom in nine of ten, but about one magnetic run in fifty ended in another state."}, "notes": ["DFT took every step of the relaxation. No distortion of lower symmetry was looked for, except any that an order of spins or orbitals brings, so the crystal may be unstable against one.", "The values with spin–orbit coupling rest on a further run, with no atom moved and the spins started along c. All the others leave it out. In our tests on six compounds, our DFT code and VASP differed by 0.01 eV per atom on average in the coupling's effect on the formation energy.", "The hull is built from a list of measured and predicted phases of these elements, in the same method. Most of those were relaxed by a learned potential and then loosely by DFT, which in a few left the potential's cell as it was.", "The energies of the metals with a U, and of O₂, F₂ and Cl₂, each have a shift that is fitted to measured formation enthalpies.", "In our tests on fluorides of Cr and Co, the method favoured the metal's higher valence by about 0.2 eV per metal atom, which bears on the energy above the hull.", "The formation energy is relative to solid Hg, Ni's fitted energy and F₂'s fitted energy.", "Our list of phases has no other structure of this formula, so none was compared.", "In our tests on five chlorides and bromides, the gap in r²SCAN with a U was up to 1.5 eV too narrow. We have tested no fluoride, whose gap may be several eV too narrow.", "r²SCAN+U can choose the wrong magnetic order, or give one to a crystal that really has none.", "With a U, an order of the d orbitals can distort a crystal far more than it really does."], "caution": "Some of these results are doubtful; see the notes after them.", "values": {"formation_energy_eV_per_atom": -1.475, "energy_above_hull_meV_per_atom": 256, "band_gap_eV": 1.15, "gap_is_direct": false, "least_direct_gap_eV": 1.31, "density_g_per_cm3": 7.47, "volume_Å3_per_atom": 16.52, "magnetic_order": "antiferromagnetic", "kind_of_order_is_decided_in_this_method": true, "net_moment_μB_per_formula_unit": 0.0, "formation_energy_with_spin_orbit_eV_per_atom": -1.46, "band_gap_with_spin_orbit_eV": 1.12, "dimensions_of_bonding": 3, "is_polar": true, "nearest_neighbours_Å": {"Ni–F": 1.94, "Hg–Ni": 2.68}, "neighbours": {"Hg": "3 Ni (1 at 2.68 and 2 at 3.37 Å) and 2 F at 2.69 Å [2 more F at 3.17 Å]", "Ni": "4 F (2 at 1.94 and 2 at 1.96 Å) and 3 Hg (1 at 2.68 and 2 at 3.37 Å) [NiF₄, with angles of 85, 93, 95 and 170°]", "F": "2 Ni at 1.94 and 1.96 Å (133° apart) and 1 Hg at 2.69 Å"}, "shortest_distances_of_other_pairs_Å": {"Hg–Hg": 3.59, "Ni–Ni": 3.59}, "lowest_mixture_of_other_formulas": [{"formula": "NiF2", "space_group": "P4_2/mnm", "share_of_atoms": 0.75, "formation_energy_eV_per_atom": -2.309, "structure_is_from": "the Materials Project"}, {"formula": "Hg", "share_of_atoms": 0.25}], "energy_above_that_mixture_meV_per_atom": 256}, "structure": {"cell": {"a": 8.811, "b": 9.292, "c": 6.455}, "sites": [["Hg", "8a", 0, 0, 0], ["Ni", "8a", 0, 0, 0.4154], ["F", "16b", 0.1229, 0.3276, 0.8888]], "relaxed_in": "r²SCAN+U (U = 2.4 eV on Ni)", "before_relaxation": {"source": "a calculated one from the Alexandria database", "space_group": "I-42d", "cell": {"a": 6.569, "c": 7.659}, "sites": [["Hg", "4a", 0, 0, 0], ["Ni", "4b", 0, 0, 0.5], ["F", "8d", 0.4497, 0.25, 0.125]]}}, "notes_on_the_results": {"notes": ["The crystal's relaxation began in space group I-42d with 8 atoms in the primitive cell, and didn't keep that symmetry.", "Through its 4 F, Ni shares corners with 4 Ni (Ni–F–Ni 133°). That count leaves out Hg.", "Occupations of the d shells' natural orbitals, out of 1 for each spin, with U = 2.4 eV on Ni: Ni, majority 1.00 × 4, 0.99 and minority 1.00 × 3, 0.14, 0.08.", "The electrons with a U may settle in several states, and this is the lowest that a search found in this cell. The orbitals with a U have less symmetry than the starting structure, and the atoms were free to follow.", "The band gap is indirect, from Γ to a point near k = (0.67, 0.19, 0.54). The least direct gap lies at Γ. Here k is in the reciprocal axes of the conventional cell."]}, "run_times": {"relaxation_and_ground_state": ["The learned potential PET-OMat, first guess at the structure, which DFT may not use (8 atoms): 7 s on 4 vCPUs (AMD EPYC).", "Our DFT code, r²SCAN+U single point, 2 runs (8 atoms, 75 k-points, spin-polarised): 29 s each on 4 vCPUs (Intel Xeon).", "Our DFT code, r²SCAN+U search for the lowest filling of the orbitals, 6 runs (8 atoms, spin-polarised, light settings): from 17 s (3×3×3 k-mesh) to 2.3 min (16 k-points) on 4 vCPUs (Intel Xeon), summing to 6.1 min.", "Our DFT code, r²SCAN+U single point, 35 runs: from 8 s (8 atoms, 72 k-points, light settings) to 48 s (8 atoms, 288 k-points, spin-polarised) on 4 vCPUs (Intel Xeon), summing to 14 min.", "Our DFT code, r²SCAN+U single point, 15 runs (spin-polarised): from 11 s (16 atoms, 64 k-points, light settings) to 39 s (16 atoms, 108 k-points, light settings) on 16 vCPUs, summing to 5.4 min.", "Our DFT code, r²SCAN+U relaxation, 11 runs (8 atoms): from 18 s (45 k-points, spin-polarised, 2 steps) to 91 s (75 k-points, spin-polarised, 13 steps) on 4 vCPUs (Intel Xeon), summing to 6.2 min.", "Our DFT code, r²SCAN+U relaxation, 2 runs (8 atoms, 72 k-points, spin-polarised): 16 s (6 steps) and 28 s (7 steps) on 16 vCPUs (Intel Xeon).", "Our DFT code, r²SCAN+U single point with band energies, 3 runs (8 atoms, 288 k-points, spin-polarised): from 18 s (bands at 30 k-points) to 24 s (bands at 35 k-points) on 16 vCPUs (Intel Xeon), summing to 63 s.", "Our DFT code, r²SCAN+U single point with band energies (8 atoms, 45 k-points, bands at 16 k-points, spin-polarised): 21 s on 4 vCPUs (Intel Xeon).", "Our DFT code, r²SCAN+U+SOC single point with band energies (8 atoms, 45 k-points, bands at 16 k-points): 44 s on 4 vCPUs (Intel Xeon).", "Together these used 3.8 vCPU-hours."]}}